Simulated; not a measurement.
{"formula": "LiPu2F8", "space_group": "C2/m", "property": "band gap", "method": {"name": "HSE06, without phonons or spin–orbit coupling", "program": "dft", "known_error": "In our tests HSE06 left no gap in two magnets that are measured to have one of about 1 eV or more."}, "notes": ["The calculation keeps the crystal's symmetry, so it could miss a gap that needs orbitals or charges to order, or atoms to pair.", "The remaining notes are on the crystal's structure and ground state.", "A partly filled 5f shell has several states in r²SCAN, and a calculation can end in one that is up to 0.1 eV per atom above the lowest, with another gap and another ranking of the magnetic orders.", "r²SCAN can give a metal moments that are too large, or that the real one lacks, and can choose the wrong order."], "caution": "The crystal's structure or ground state is in some doubt; see the notes after the results.", "structure": {"cell": {"a": 10.488, "b": 7.305, "c": 4.1, "beta": 112.03}, "sites": [["Li", "2a", 0, 0, 0], ["Pu", "4i", 0.3124, 0, 0.5664], ["F", "4i", 0.1924, 0, 0.9441], ["F", "4i", 0.437, 0, 0.1891], ["F", "8j", 0.1211, 0.1947, 0.3562]], "relaxed_in": "r²SCAN", "starting_structure": "a calculated one from the Alexandria database"}, "values": {"band_gap_eV": 0.0}, "ground_state": {"method": "r²SCAN", "program": "dft", "energy_above_hull_meV_per_atom": 12, "band_gap_eV": 0.0, "band_gap_with_spin_orbit_eV": 0.0, "magnetic_order": "antiferromagnetic", "kind_of_order_is_decided_in_this_method": false}, "notes_on_the_results": {"notes": ["The remaining notes are on the crystal's structure and ground state.", "The ground state's moments on plutonium are the spins alone, without the orbital moments that spin–orbit coupling brings. The real moments on plutonium, and their order, may be quite different, or they may vanish.", "The magnetic order is undecided, since the lowest states are too close to rank with confidence.", "The ground state's Fermi level lies less than 0.1 eV above a gap of about 1.0 eV, with 2 electrons between them for every 22 atoms. r²SCAN puts the filled 5f levels of plutonium too high and the empty ones too low, which can close a gap. Such salts are usually insulators, so the real crystal may well have a gap.", "Spin–orbit coupling takes the ground state's density of states at the Fermi level from 0.75 to 1.07 per eV per atom. So large a change may come from a sharp peak, and is then unreliable."]}, "run_times": {"this_property": ["HSE06 single point with band energies (22 atoms, 64 k-points, bands at 2 k-points, spin-polarised): 18 min on 16 vCPUs (Intel Xeon).", "HSE06 single point with band energies (22 atoms, 64 k-points, bands at 2 k-points, spin-polarised): 8.5 min on 32 vCPUs (Intel Xeon).", "PBEsol+U single point, 3 runs (22 atoms, 8 k-points, spin-polarised): 12 to 30 s each on 4 vCPUs (Intel Xeon), summing to 57 s.", "PBEsol+U search for the lowest filling of the orbitals (22 atoms, 8 k-points, spin-polarised, light settings): 67 s on 4 vCPUs (Intel Xeon).", "HSE06 single point with band energies, with its SCF unconverged (22 atoms, 64 k-points, bands at 2 k-points, spin-polarised): 78 s on 32 vCPUs (AMD EPYC).", "Together these used 10 vCPU-hours."]}}